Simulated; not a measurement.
{"formula": "Mn2FePt8", "space_group": "C2/m", "property": "plasma frequency and Fermi velocity", "method": {"name": "r²SCAN", "program": "The DFT code and BoltzTraP2 26.3.1", "known_error": "In our tests on 28 metals, its plasma frequencies missed the measured ones by 13% in the median and were mostly too high, most of all in the magnets Fe and FeSn, at 1.7 and 2.6 times the measured."}, "notes": ["BoltzTraP2 interpolated the bands from 2740 irreducible k-points. The sums over the Fermi surface are at 300 K, without spin–orbit coupling. The plasma frequency is Drude's, unscreened. All electrons are taken to have one mean free path λ, which isn't calculated. Correlations that make electrons heavier are left out.", "These are the figures of the magnetic order that is given, and can change much with that order.", "The remaining notes are on the crystal's structure and ground state.", "r²SCAN puts the magnetic metals Cr, Fe and Co too low in energy beside many of their compounds, so one that has been made can seem unstable, most of all where that element is among its competing phases.", "r²SCAN can give a metal moments that are too large, or that the real one lacks, and can choose the wrong order."], "caution": "The crystal's structure or ground state is in some doubt; see the notes after the results.", "structure": {"cell": {"a": 14.006, "b": 3.929, "c": 6.194, "beta": 106.05}, "sites": [["Mn", "4i", 0.275, 0, 0.3579], ["Fe", "2a", 0, 0, 0], ["Pt", "4i", 0.0947, 0, 0.449], ["Pt", "4i", 0.18, 0, 0.9159], ["Pt", "4i", 0.3614, 0, 0.8121], ["Pt", "4i", 0.4546, 0, 0.2724]], "relaxed_in": "r²SCAN", "starting_structure": "a calculated one from the Alexandria database"}, "values": {"plasma_frequency_eV": 2.79, "rms_fermi_velocity_1e5_m_per_s": 2.37, "resistivity_times_mean_free_path_1e-16_ohm_m2": 18.2, "lowest_plasma_frequency_eV": 2.67, "highest_plasma_frequency_eV": 2.86, "resistivity_times_mean_free_path_along_best_axis_1e-16_ohm_m2": 16.4, "resistivity_times_mean_free_path_along_worst_axis_1e-16_ohm_m2": 20.8, "spin_polarisation_of_current_percent": 27}, "ground_state": {"method": "r²SCAN", "program": "dft", "energy_above_hull_meV_per_atom": 74, "magnetic_order": "ferrimagnetic", "kind_of_order_is_decided_in_this_method": false}, "notes_on_the_results": {"notes": ["The plasma frequency is 2.86 eV at 14° from [10−1], 2.83 along b and 2.67 at 30° from [101], with a root mean square of 2.79.", "The resistivity times λ is 16.4 × 10⁻¹⁶ Ω m² along b, 18.1 at 24° from [10−1] and 20.8 at 19° from [101], with a harmonic mean of 18.2.", "The mean plasma frequency is 2.23 eV for the majority spin and 1.68 eV for the minority spin, which add in squares. In these sums the two spins have 0.29 and 0.50 states per eV and atom, with root-mean-square velocities of 3.12 and 1.80 × 10⁵ m/s. With one relaxation time, the current's spin polarisation is 27%, in favour of the majority spin.", "The remaining notes are on the crystal's structure and ground state.", "The magnetic order is undecided, since the lowest states are too close to rank with confidence.", "In its magnetic order, a distortion shifts atoms by up to 0.02 Å, which is averaged out in the structure that is given."]}, "run_times": {"this_property": ["r²SCAN single point with band energies, 15 runs (11 atoms, 600 k-points, spin-polarised): from 53 s (bands at 320 k-points) to 3.9 min (bands at 315 k-points) on 16 vCPUs, summing to 24 min.", "BoltzTraP2, band interpolation and Boltzmann transport, 4 runs (11 atoms, 16 bands): from 4 s (128 irreducible k-points) to 40 s (2,740 irreducible k-points) on 4 vCPUs (AMD EPYC), summing to 58 s.", "Together these used 6.5 vCPU-hours."]}}